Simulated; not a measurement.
{"formula": "Li5GaO4", "space_group": "Pbca", "property": "Bader charges", "method": {"name": "r²SCAN, with Bader's analysis of the density", "program": "our DFT code", "known_error": "In our tests on over 100 crystals, our DFT code's and VASP's mean charges of an element differed by 0.01 e in the median, and by about 0.3 e at most, in perchlorates, where our DFT code's match a calculation with all the electrons."}, "notes": ["A Bader charge is not an oxidation state: in a salt it's usually smaller, and in an alloy it also counts how the atoms share the space.", "Our own script averages the atoms' charges, and gives any maximum of the density on a bond between two like atoms of a non-metal or metalloid to those atoms.", "The remaining notes are on the crystal's structure and ground state.", "The gap in r²SCAN is typically 20 to 30% too narrow, by our tests."], "structure": {"cell": {"a": 9.046, "b": 9.135, "c": 9.115}, "sites": [["Li", "8c", 0.1032, 0.1568, 0.1184], ["Li", "8c", 0.1044, 0.6465, 0.8729], ["Li", "8c", 0.127, 0.1211, 0.8543], ["Li", "8c", 0.164, 0.1202, 0.3927], ["Li", "8c", 0.1401, 0.6063, 0.6113], ["Ga", "8c", 0.1175, 0.6175, 0.1453], ["O", "8c", -0.0005, 0.7439, 0.0325], ["O", "8c", 0.0131, 0.0049, 0.2497], ["O", "8c", 0.2385, 0.7453, 0.2491], ["O", "8c", 0.2446, 0.5338, 0.0083]], "relaxed_in": "r²SCAN", "starting_structure": "a measured one from the Crystallography Open Database"}, "values": {"mean_charges_e": {"Li": 0.88, "Ga": 1.8, "O": -1.56}, "mean_basin_volumes_Å3": {"Li": 3.0, "Ga": 9.2, "O": 17.5}}, "ground_state": {"method": "r²SCAN", "program": "our DFT code", "energy_above_hull_meV_per_atom": 0, "magnetic_order": "none"}, "run_times": {"this_property": ["Our DFT code, r²SCAN single point with Bader charges (80 atoms, 54 k-points): 33 s on 16 vCPUs (AMD EPYC)."]}}